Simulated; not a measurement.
{"formula": "La2ThSe5", "space_group": "Pnma", "property": "Bader charges", "method": {"name": "r²SCAN+rVV10, with Bader's analysis of the density", "program": "our DFT code", "known_error": "In our tests on over 100 crystals, our DFT code's and VASP's mean charges of an element differed by 0.01 e in the median, and by about 0.3 e at most, in perchlorates, where our DFT code's match a calculation with all the electrons."}, "notes": ["Sites are numbered by element in the order of the structure's list, and are given only where an element's atoms differ by 0.05 e or more.", "A Bader charge is not an oxidation state: in a salt it's usually smaller, and in an alloy it also counts how the atoms share the space.", "Our own script averages the atoms' charges, and gives any maximum of the density on a bond between two like atoms of a non-metal or metalloid to those atoms.", "The values leave out spin–orbit coupling.", "The remaining notes are on the crystal's structure and ground state.", "The gap in r²SCAN+rVV10 is typically 20 to 30% too narrow, by our tests.", "With spin–orbit coupling a gap in r²SCAN+rVV10 is usually too narrow, so it needn't be nearer the real one than the gap without."], "caution": "The crystal's structure or ground state is in some doubt; see the notes after the results.", "structure": {"cell": {"a": 12.591, "b": 8.671, "c": 7.945}, "sites": [["La", "8d", 0.1772, 0.0003, 0.0257], ["Th", "4c", 0.009, 0.25, 0.5758], ["Se", "4c", 0.0014, 0.25, 0.9586], ["Se", "4c", 0.1872, 0.25, 0.3319], ["Se", "4c", 0.2832, 0.25, 0.8049], ["Se", "8d", 0.0962, 0.5436, 0.6664]], "relaxed_in": "r²SCAN+rVV10", "starting_structure": "a calculated one from the Materials Project"}, "values": {"mean_charges_e": {"La": 1.86, "Th": 2.23, "Se": -1.19}, "charges_of_unlike_sites_e": {"Se1": -1.21, "Se2": -1.21, "Se3": -1.23, "Se4": -1.15}, "mean_basin_volumes_Å3": {"La": 21.7, "Th": 21.1, "Se": 30.5}}, "ground_state": {"method": "r²SCAN+rVV10", "program": "our DFT code", "energy_above_hull_meV_per_atom": 0, "magnetic_order": "none"}, "notes_on_the_results": {"notes": ["The remaining notes are on the crystal's structure and ground state.", "The ground state's band edges weren't searched for again with spin–orbit coupling, so its gap with that may be too wide."]}, "run_times": {"this_property": ["Our DFT code, r²SCAN+rVV10 single point with Bader charges (32 atoms, 48 k-points): 39 s on 16 vCPUs (AMD EPYC)."]}}